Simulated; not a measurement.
{"formula": "Ag2VO2(PO4)", "space_group": "C2/m", "property": "point defect", "of": {"defect": "Ag vacancy"}, "method": {"name": "r²SCAN supercell at one k-point, searched from several starting structures in PBEsol, corrected for its size, and set against HSE06's band edges", "program": "VASP 6.6.1, with our DFT code for the band edges and the permittivity, and pydefect 0.10.1 for the correction", "known_error": "This sort of defect wasn't checked systematically, but donors' levels deeper than 0.1 eV were 0.4 eV from measured ones on average, and anion vacancies' 0.6 eV; formation energies were 0.5 eV off for Schottky and Frenkel pairs, nearly all in halides, and a like calculation of neutral oxygen vacancies was 0.8 eV off."}, "notes": ["Charges from +1 to −1 were calculated, in a supercell of 120 atoms whose images lie 12.3 Å apart. There, at one mean-value k-point, away from Γ, VASP relaxed eight defect structures with PBEsol, and then, with r²SCAN, the best at each charge that the defect held. A relaxation stops, often at its first step in the second functional, once it is predicted to gain under 4 meV more in the first or 8 meV in the second, and that gain is counted. One that runs out of steps may have up to 50 meV left. The size correction (after Kumagai and Oba) uses a static permittivity taken as 9 to 28 by axis. In our DFT code's perturbation theory with r²SCAN a polar vibration is too near zero in frequency to fix the permittivity, and that vibration is taken as real and very soft.", "Only the nearest neighbours are listed, so longer bonds may be left out.", "The remaining notes are on the crystal's structure and ground state.", "r²SCAN puts Cu's and Ag's filled d levels too high, so such a compound's gap is typically 0.8 to 1.5 eV too narrow, and can close."], "caution": "Some of these results are doubtful; see the notes after them.", "values": {"stable_charges": null, "transition_levels": null, "formation_energy_with_fermi_level_at_valence_band_top_eV": null, "formation_energy_with_fermi_level_in_mid_gap_eV": null}, "structure": {"cell": {"a": 12.331, "b": 6.251, "c": 6.332, "beta": 90.43}, "sites": [["Ag", "8j", 0.1184, 0.2443, 0.1167], ["V", "4i", 0.3838, 0, 0.4111], ["P", "4i", 0.1523, 0, 0.6488], ["O", "4i", 0.0945, 0, 0.8614], ["O", "4i", 0.2769, 0, 0.678], ["O", "4i", 0.2979, 0, 0.2153], ["O", "4i", 0.4934, 0, 0.7062], ["O", "8j", 0.1186, 0.1983, 0.519]], "relaxed_in": "r²SCAN", "starting_structure": "a measured one from the Crystallography Open Database"}, "ground_state": {"method": "r²SCAN", "program": "our DFT code", "energy_above_hull_meV_per_atom": 0, "magnetic_order": "none"}, "notes_on_the_results": {"notes": ["The band edges are HSE06's, by our DFT code, 3.3 eV apart. Aligned by the mean electrostatic potential, HSE06's valence-band top lies 0.82 eV below r²SCAN's, and its conduction-band bottom 0.50 eV above r²SCAN's, whose gap is 1.94 eV with the supercell's settings. Unless it is said below, a deep level stays put while those edges move, so its depth changes by that edge's shift.", "The defect's levels aren't settled, since at a charge of +1 and 0 the whole cell rearranged. Started from the same rearrangement, the perfect supercell gains nothing that matters in PBEsol, so the rearrangement is the defect's own, and reaches too far for this cell.", "The study goes on without counting those runs of the defect, so none of the numbers below is settled. That leaves no calculated state at a charge of +1, though one there may be stable. It may lie far lower, so any formation energy below may be far too high, and any charge beyond those that were calculated is a guess. Started from the distortion around one of the defect's states, the perfect supercell falls by 0.40 eV in PBEsol, and each state's energy may hold a gain of that kind. As the Fermi level rises through the gap, the defect's charge goes from 0 to −1. (0/−1) lies 1.02 eV above the valence-band top and 2.25 eV below the conduction-band bottom: its hole traps itself on a single Ag (one with 4 O neighbours). That comes from the closed shell's own orbital, counted from the band edge, which avoids the self-interaction that spreads such a carrier. This level moves with that edge, so HSE06's shift is no part of its depth.", "At a charge of −1, one Ag atom nearby moves 1.1 Å, to lie between two empty sites, and then has 4 O at 2.16 to 2.57 Å. At a charge of 0 the defect has the trapped hole. 60% of its orbital is on one Ag, with 6% on one O nearby. The Ag's 4 bonds to O, of 2.16 to 2.57 Å, change by between −0.31 and +0.01 Å. The Ag moves 0.37 Å relative to those neighbours.", "Formation energy, not settled: 0.54 eV with the Fermi level in mid-gap (1.16 eV at the valence-band top and −1.09 eV at the conduction-band bottom), under the conditions of growth that favour the defect most, with a chemical potential, counted from the element at 0 K, of −0.02 eV for Ag, in equilibrium with O₂ gas at 1000 K and 1 bar and solid VO(PO₄) from the Materials Project. Under the conditions that favour it least, it costs 0.02 eV more. Where the energy is below zero, the defect would form until it had moved the Fermi level.", "At a charge of 0 the defect can capture an electron from the conduction-band bottom, which frees 2.25 eV. Its luminescence isn't settled, since its levels aren't, so these numbers are only for information. The atoms then move, by 6.9 amu^½ Å in mass-weighted distance, and give 0.59 eV to phonons, so the emission peaks at 1.66 eV. Of that relaxation, 0.25 eV is the correction for the cell's size, mostly for the ions' polarisation beyond it. The motion and its forces are only those within the cell. By the forces that set off that motion, the phonons' mean energy is 67 meV, and so the Huang–Rhys factor is 8.8. That makes the band 0.47 eV wide at half its height in the cold, and 0.51 eV at 300 K. The two states' parabolas cross 1.2 eV up, which is the classical barrier to capture without light. Any error in HSE06's gap passes into these energies.", "At a charge of +1 and 0 at least one starting structure didn't settle, or rearranged the whole cell, and is left out.", "These further numbers aren't settled. States at a charge of +1 and 0 aren't counted, since the whole cell rearranged. If they are counted, then by r²SCAN's own states, at +1, 0 and −1, without the trapped one, (0/−1) lies 0.26 eV above the valence-band top, and the uncounted state at a charge of +1 misses being stable by 0.89 eV. A carrier in a wide orbital is counted from its band edge there, and moves with it from r²SCAN to HSE06. The energy of so spread a hole depends on the cell. At its one k-point, the perfect crystal's highest filled level lies 0.05 eV below the valence-band top."]}, "run_times": {"this_property": ["Our DFT code, r²SCAN single point (20 atoms, 36 k-points): 14 s on 4 vCPUs (AMD EPYC).", "Our DFT code, HSE06 single point with band energies (20 atoms, 36 k-points, bands at 4 k-points): 1.9 min on 16 vCPUs (AMD EPYC).", "Our DFT code, r²SCAN single point with band energies (20 atoms, 90 k-points, bands at 4 k-points): 21 s on 4 vCPUs (AMD EPYC).", "Our DFT code, r²SCAN DFPT Γ-point phonons, permittivity and Born charges with their ground state (20 atoms, 72 k-points, further k-points of its own for the field's response): 73 s on 16 vCPUs (AMD EPYC).", "Our DFT code, r²SCAN DFPT Γ-point phonons with their ground state (20 atoms, 240 k-points): 2.1 min on 16 vCPUs (AMD EPYC).", "pydefect, finite-size charge corrections, 16 runs: 2 to 5 s each on 4 vCPUs, summing to 40 s.", "Its runs, timed or not, include those on the perfect crystal, and any on an element, but not those behind its hull of competing phases."]}}